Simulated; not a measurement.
{"formula": "GaAl2N3", "space_group": "Cm", "property": "point defect", "of": {"defect": "interstitial N"}, "method": {"name": "HSE06 supercell at one k-point, with the atoms held where r²SCAN left them after a search in PBEsol, and corrected for its size", "program": "VASP 6.6.1, with our DFT code for the band gap and the permittivities, and pydefect 0.10.1 for the correction", "known_error": "This sort of defect wasn't checked systematically, but donors' levels deeper than 0.1 eV were 0.3 eV from measured ones on average, and anion vacancies' 0.5 eV; it binds localised holes less deeply than our study in r²SCAN, by up to 2 eV in the widest gaps."}, "notes": ["Charges from +3 to −3 were calculated, in a supercell of 96 atoms whose images lie 9.7 Å apart. There, at one mean-value k-point, away from Γ, VASP relaxed 24 defect structures with PBEsol, and then, with r²SCAN, the best at each charge that the defect held. A relaxation stops, often at its first step in the second functional, once it is predicted to gain under 4 meV more in the first or 8 meV in the second, and that gain is counted. One that runs out of steps may have up to 50 meV left. The size correction (after Kumagai and Oba) uses a static permittivity of 8.3 to 9.5 by axis.", "VASP then ran HSE06 on six of the defect's structures and on the perfect cell, with the atoms held. Those are the states that were stable in r²SCAN or might become so, and the hybrid hasn't tested any other charge. The valence-band top is the perfect cell's highest level, moved by r²SCAN's step from its k-point to the true top, and the gap of 4.7 eV is HSE06's by our DFT code.", "Each charge's spin was chosen in PBEsol, at a k-point that splits degenerate levels, so a higher one may be the true one. Only its likeliest places were calculated, so a lower one may have been missed. Only the nearest neighbours are listed, so longer bonds may be left out.", "The remaining notes are on the crystal's structure and ground state.", "The gap in r²SCAN is typically 20 to 30% too narrow, by our tests."], "caution": "Some of these results are doubtful; see the notes after them.", "values": {"host_band_gap_eV": 4.68, "stable_charges": [3, 2, 1, 0, -1], "further_charges_may_be_stable": true, "transition_levels": [{"charges": "+3/+2", "above_valence_band_eV": 0.22, "below_conduction_band_eV": 4.47}, {"charges": "+2/+1", "above_valence_band_eV": 0.44, "below_conduction_band_eV": 4.25}, {"charges": "+1/0", "above_valence_band_eV": 2.07, "below_conduction_band_eV": 2.61}, {"charges": "0/-1", "above_valence_band_eV": 2.88, "below_conduction_band_eV": 1.81}]}, "structure": {"cell": {"a": 11.475, "b": 3.131, "c": 7.414, "beta": 104.81}, "sites": [["Ga", "2a", 0, 0, 0], ["Ga", "2a", 0.3325, 0, 0.6641], ["Al", "2a", 0.0556, 0, 0.6086], ["Al", "2a", 0.3866, 0, 0.2773], ["Al", "2a", 0.6655, 0, 0.3325], ["Al", "2a", 0.7208, 0, 0.945], ["N", "2a", 0.1281, 0, 0.8691], ["N", "2a", 0.1785, 0, 0.4785], ["N", "2a", 0.4621, 0, 0.5367], ["N", "2a", 0.5144, 0, 0.1574], ["N", "2a", 0.7913, 0, 0.2067], ["N", "2a", 0.8451, 0, 0.8202]], "relaxed_in": "r²SCAN", "starting_structure": "a calculated one from the Materials Project"}, "ground_state": {"method": "r²SCAN", "program": "our DFT code", "energy_above_hull_meV_per_atom": 6, "magnetic_order": "none"}, "notes_on_the_results": {"notes": ["As the Fermi level rises through the gap, the defect's charge goes from +3 to +2, then +1, then 0, then −1. (+3/+2) lies 0.22 eV above the valence-band top and 4.47 eV below the conduction-band bottom. (+2/+1) lies 0.44 eV above the valence-band top and 4.25 eV below the conduction-band bottom. (+1/0) lies 2.07 eV above the valence-band top and 2.61 eV below the conduction-band bottom. (0/−1) lies 2.88 eV above the valence-band top and 1.81 eV below the conduction-band bottom.", "Counting from the valence-band top, the study from r²SCAN's energies, in the same gap, has (+3/+2) at 0.40 eV; (+2/+1) at 0.55 eV; (+1/0) unsettled at 2.00 eV; (0/−1) at 3.07 eV. That study's energy at a charge of 0 isn't plain r²SCAN's, whose self-interaction tends to spread a carrier. The trapped hole's energy is taken from its orbital, as calculated in the same structure without that carrier.", "At a charge of −1, it has 1 N at 1.54 Å and 2 Al at 1.77 to 1.88 Å, and one N atom has moved 0.8 Å away from it. At a charge of 0, with one unpaired electron and 60% of the atoms' spin on one N, it has 1 N at 1.40 Å. At a charge of +1, with two unpaired electrons and 81% of the atoms' spin on two N, it has 1 N at 1.30 Å. At a charge of +2, with one unpaired electron and 78% of the atoms' spin on two N, it has 1 N at 1.20 Å, and one Al atom has moved 0.7 Å away from it. At a charge of +3, it has 1 N at 1.14 Å, and one Al atom has moved 0.9 Å away from it.", "At a charge of +3, HSE06 leaves a force of 2.0 eV/Å, net of any in the perfect cell, on an atom, so that state might gain up to some tenths of an eV by relaxing. With self-interaction taken out, the study in r²SCAN traps a hole 3.07 eV from the valence-band top, at a charge of 0. Methods can differ by half an eV or more on such a carrier, even on one structure.", "That near the valence-band top, and at so high a charge, (+3/+2) may not lie in the gap at all, given the error of the correction for the cell's size. The search stops at a charge of +3, though the defect has more electrons to lose. So a level may be missing where the Fermi level is low.", "The charge +2 is stable by only 0.11 eV, which is within this method's error, so it may not be stable at all. HSE06 often makes so wide a gap too narrow, by a few tenths of an eV or, in the widest, by over 2 eV, so levels may lie further from one edge or both than is given, and one just inside the true gap may be missed."]}, "run_times": {"this_property": ["Our DFT code, r²SCAN single point (12 atoms, 81 k-points): 15 s on 4 vCPUs (AMD EPYC 7R13).", "Our DFT code, HSE06 single point (12 atoms, 48 k-points): 28 s on 16 vCPUs (AMD EPYC).", "Our DFT code, r²SCAN single point with band energies (12 atoms, 162 k-points, bands at 4 k-points): 13 s on 4 vCPUs (AMD EPYC).", "Our DFT code, r²SCAN DFPT Γ-point phonons, permittivity and Born charges with their ground state (12 atoms, 81 k-points, further k-points of its own for the field's response): 54 s on 4 vCPUs (Intel Xeon 6975P-C).", "pydefect, finite-size charge corrections, 37 runs: 2 to 5 s each on 4 vCPUs (AMD EPYC), summing to 98 s.", "Its runs, timed or not, include those on the perfect crystal, and the semilocal search for the defect's structures."]}}